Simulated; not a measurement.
{"formula": "LuN", "space_group": "Fm-3m", "property": "relaxed structure and ground state", "method": {"name": "revPBE", "program": "dft", "in_general": "The crystal is relaxed with density functional theory in a plane-wave PAW code, using revPBE, a GGA functional, with spin. DFT starts from a learned potential's guess (PET-MAD or PET-OMat) where that lies near the starting structure, and from the starting structure too where the guess goes far. A few collinear magnetic orders are tried wherever a moment survives, and the relaxation keeps the starting symmetry unless such an order lowers it. All this is at 0 K, for perfectly ordered crystals, without zero-point energy, spin–orbit coupling, a Hubbard U or long-range dispersion forces."}, "structure": {"cell": {"a": 4.791}, "sites": [["Lu", "4a", 0, 0, 0], ["N", "4b", 0.5, 0.5, 0.5]], "relaxed_in": "revPBE", "starting_structure": "a measured one from the Crystallography Open Database", "before_relaxation": {"space_group": "Fm-3m", "cell": {"a": 4.766}, "sites": [["Lu", "4a", 0, 0, 0], ["N", "4b", 0.5, 0.5, 0.5]]}}, "values": {"volume_Å3_per_atom": 13.75, "density_g_per_cm3": 11.41, "formation_energy_eV_per_atom": -1.604, "band_gap_eV": 0.0, "magnetic_order": "none"}, "measured": ["Measured at an unlisted temperature: a = 4.766 Å (Wyckoff, Crystal Structures, volume 1, 1963; COD 9008670). The relaxed volume is 1.6% larger."], "notes_on_the_results": {"notes": ["Relaxed LuN: space group Fm-3m, 2 atoms in the primitive cell, 13.75 Å³ per atom, 11.41 g/cm³", "Neighbours: Lu has 6 N at 2.40 Å and 12 Lu at 3.39 Å [LuN₆ octahedron]. N has 6 Lu at 2.40 Å.", "Formation energy: −1.604 eV per atom, from hcp Lu (space group P6_3/mmc) and N₂ molecules.", "Magnetism: no moments. No lower state came from starting with parallel spins.", "Band gap (revPBE): none, or under 0.05 eV, as the valence and conduction bands touch or nearly do. They are at most 0.01 eV apart, and the search goes no further. The density of states at the Fermi level, averaged over about 0.1 eV, is under 0.02 per eV per atom."]}, "run_times": {"this_calculation": ["revPBE single point, 4 runs (2 atoms): from 3 s (2,000 k-points, light settings) to 4 s (2,000 k-points, spin-polarised, light settings) on 4 vCPUs (Intel Xeon), summing to 15 s.", "revPBE relaxation, 2 runs (2 atoms, 4 steps): 5 s (15×15×15 k-mesh) and 6 s (20×20×20 k-mesh) on 4 vCPUs (Intel Xeon).", "revPBE single point with band energies, 3 runs (2 atoms, 12×12×12 k-mesh): from 4 s (bands at 232 k-points) to 5 s (bands at 756 k-points) on 4 vCPUs (Intel Xeon), summing to 13 s.", "Together these used 2.6 vCPU-minutes."]}}